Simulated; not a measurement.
{"formula": "BaCoRhGe2", "space_group": "I-4m2", "property": "surface energy and work function", "of": {"face": "(1 0 1)", "terminations": ["half a plane of Ba, with Co at 0.97 Å beneath it as cut", "half a plane of Ba, with Rh at 0.97 Å beneath it as cut"]}, "method": {"name": "r²SCAN on a slab", "program": "dft"}, "notes": ["The cut leaves half of one plane on each side, and a face that ends in a whole plane can have very different values.", "The cut breaks 15.1 Ba–Ge (3.44 Å), 7.5 Ba–Ba (4.09 Å), 7.5 Ba–Co (3.69 Å), 7.5 Ba–Rh (3.69 Å), 7.5 Co–Rh (2.89 Å), 3.8 Co–Ge (2.38 Å) and 3.8 Rh–Ge (2.38 Å) bonds per nm², for the two new faces together.", "The slab's two sides differ, so its energy and stress are their means, and any pair of numbers is in the order of the terminations.", "The slab is bare and stoichiometric. A learned potential (PET-OMat) chose its cut and starting positions, from which r²SCAN relaxed it, with its middle held.", "The remaining notes are on the crystal's structure and ground state.", "r²SCAN puts the magnetic metals Cr, Fe and Co too low in energy beside many of their compounds, so one that has been made can seem unstable, most of all where that element is among its competing phases."], "caution": "Some of these results are doubtful; see the notes after them.", "values": {"mean_surface_energy_J_per_m2": null, "work_function_eV": null}, "structure": {"cell": {"a": 4.089, "c": 12.309}, "sites": [["Ba", "2a", 0, 0, 0], ["Co", "2c", 0, 0.5, 0.25], ["Rh", "2d", 0, 0.5, 0.75], ["Ge", "4e", 0, 0, 0.3484]], "relaxed_in": "r²SCAN", "starting_structure": "a calculated one from the Open Quantum Materials Database", "slab": {"atoms": 40, "thickness_A": 15.5, "surface_cell": {"a": 6.8, "b": 8.18, "gamma": 72.5}}}, "ground_state": {"method": "r²SCAN", "program": "dft", "energy_above_hull_meV_per_atom": 56, "magnetic_order": "antiferromagnetic", "kind_of_order_is_decided_in_this_method": false}, "notes_on_the_results": {"notes": ["Those differ slightly, which adds to the error of any difference between the runs, and can by itself fail a check.", "The slab, or the cell that it's set against, may not have kept the crystal's state of spins and orbitals. So its figures are unreliable, and none is given as a value.", "The remaining notes are on the crystal's structure and ground state.", "The magnetic order is undecided, since the lowest states are too close to rank with confidence. Only some starts reach its moments, and DFT often gives such a metal moments that the real one lacks, so this one's may not be real."], "on_the_method": {"known_error": "None applies, since it gives no value."}}, "run_times": {"this_property": ["The learned potential PET-OMat, first guess at the structure, which DFT may not use (10 atoms): 8 s on 4 vCPUs (Intel Xeon).", "The learned potential PET-OMat, screening and relaxations of candidate slabs, 3 runs (at most 96 atoms): from 44 s (1 face) to 3.2 min (12 faces) on 16 vCPUs (AMD EPYC), summing to 5.2 min.", "r²SCAN relaxation in a fixed cell, 3 runs (spin-polarised, cell with vacuum): from 2.2 min (40 atoms, 25 k-points, 5 steps) to 8.9 min (20 atoms, 81 k-points, 7 steps) on 16 vCPUs, summing to 16 min.", "r²SCAN single point, 8 runs (spin-polarised): from 2.2 min (40 atoms, 49 k-points, cell with vacuum) to 9.1 min (40 atoms, 56 k-points, cell with vacuum) on 16 vCPUs, summing to 37 min.", "r²SCAN relaxation in a fixed cell, with its SCF unconverged (40 atoms, 30 k-points, spin-polarised, cell with vacuum, 2 steps): 98 min on 16 vCPUs (AMD EPYC).", "r²SCAN relaxation in a fixed cell (40 atoms, 30 k-points, spin-polarised, cell with vacuum, 6 steps): 3.8 h on 32 vCPUs (Intel Xeon).", "Together these used 163 vCPU-hours.", "These runs were for 4 cuts of its faces together."]}}